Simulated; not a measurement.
{"formula": "As2Se3", "space_group": "C2/m", "property": "point defect", "of": {"defect": "Al on As's site", "site": ["As", "4i", 0.2955, 0, 0.8623]}, "method": {"name": "r²SCAN+rVV10 supercell at one k-point, searched from several starting structures in PBEsol, corrected for its size, and set against HSE06's band edges, with the energies of the states that are stable or nearly so from a larger supercell of 100 atoms", "program": "VASP 6.6.1, with our DFT code for the band edges and the permittivity, and pydefect 0.10.1 for the correction", "known_error": "This sort of defect wasn't checked systematically, but donors' levels deeper than 0.1 eV were 0.4 eV from measured ones on average, and anion vacancies' 0.6 eV; formation energies were 0.5 eV off for Schottky and Frenkel pairs, nearly all in halides, and a like calculation of neutral oxygen vacancies was 0.8 eV off; those tests had no larger supercell."}, "notes": ["Only the nearest neighbours are listed, so longer bonds may be left out. An element's sites are numbered in the order in which the structure lists them.", "The remaining notes are on the crystal's structure and ground state.", "The measured crystal that matches it was made under high pressure, and may be only metastable at normal pressure.", "A real form can lie above another if it is made at high pressure or temperature. DFT can also misrank two forms, as r²SCAN puts rutile above anatase, and hcp Co above bcc."], "caution": "The crystal's structure or ground state is in some doubt; see the notes after the results.", "values": {"host_band_gap_eV": 1.06, "stable_charges": [0], "further_charges_may_be_stable": true, "transition_levels": [], "formation_energy_with_fermi_level_at_valence_band_top_eV": {"0": -0.03}, "formation_energy_with_fermi_level_in_mid_gap_eV": -0.03, "growth_for_these_energies": {"favours_the_defect": "most", "chemical_potentials_from_elements_at_0_K_eV": {"Al": -2.21, "As": -0.04}, "in_equilibrium_with": ["solid Al₂Se₃ from the Materials Project"]}}, "structure": {"cell": {"a": 13.679, "b": 3.734, "c": 9.503, "beta": 94.74}, "sites": [["As", "4i", 0.1154, 0, 0.4328], ["As", "4i", 0.2955, 0, 0.8623], ["Se", "4i", 0.1309, 0, 0.9661], ["Se", "4i", 0.2728, 0, 0.3346], ["Se", "4i", 0.4665, 0, 0.7111]], "relaxed_in": "r²SCAN+rVV10", "starting_structure": "a measured one from the Crystallography Open Database"}, "ground_state": {"method": "r²SCAN+rVV10", "program": "our DFT code", "energy_above_hull_meV_per_atom": 14, "magnetic_order": "none"}, "notes_on_the_results": {"notes": ["Charges from 0 to −2 were calculated, in a supercell of 50 atoms whose images lie 9.5 Å apart. There, at one mean-value k-point, away from Γ, VASP relaxed 24 defect structures with PBEsol, and then, with r²SCAN+rVV10, the best at each charge that the defect held. A relaxation stops, often at its first step in the second functional, once it is predicted to gain under 4 meV more in the first or 8 meV in the second, and that gain is counted. One that runs out of steps may have up to 50 meV left. The size correction (after Kumagai and Oba) uses a static permittivity of 13 to 99 by axis. Each of two sites of As had its own search through the charges. The numbers here are for the site As2, on which the defect costs least in r²SCAN+rVV10, to within 0.05 eV, at a charge of 0.", "Aligned by the mean electrostatic potential, HSE06's valence-band top lies 0.13 eV below r²SCAN+rVV10's, and its conduction-band bottom 0.18 eV above r²SCAN+rVV10's, whose gap is 0.75 eV with the supercell's settings. Unless it is said below, a deep level stays put while those edges move, so its depth changes by that edge's shift.", "With r²SCAN+rVV10, VASP also relaxed the states that are stable or nearly so in a larger supercell, of 100 atoms whose images lie 13.7 Å apart, and corrected them likewise. That changed their energies by +0.09 eV at 0. The results include those changes, while the structures and any other state's energy are the first cell's. Counting from the valence-band top, the first cell alone gave no level in the gap.", "The defect is neutral at every Fermi level, with no level in the gap.", "At a charge of 0, it has 6 Se at 2.49 to 2.60 Å, where As had 6 Se at 2.53 to 2.84 Å.", "No run was made at a positive charge, since the search stops where PBEsol shows no level of the defect's own for more holes, so such a state isn't ruled out.", "The levels on the other site are only for information, and are from r²SCAN+rVV10's energies in the first supercell, counted from HSE06's valence-band top. On As1 it costs 0.73 eV more in mid-gap, and has no level in the gap.", "When neutral it costs about nothing, so it mixes freely with the host.", "The remaining notes are on the crystal's structure and ground state.", "The crystal lies 14 meV per atom above another structure of this formula, a measured one (COD 9011471) in space group P2_1/c, whose strongest bonds, judged by their lengths, form layers.", "At its size, the gap in r²SCAN+rVV10 is typically 20 to 40% too narrow, by our tests, and can be under half the real one."]}, "run_times": {"this_property": ["Our DFT code, r²SCAN single point, 2 runs (10 atoms): 6 s (40 k-points) and 14 s (160 k-points) on 4 vCPUs (AMD EPYC).", "Our DFT code, r²SCAN single point with band energies, 2 runs (10 atoms, 108 k-points): 7 s (bands at 67 k-points) and 11 s (bands at 157 k-points) on 16 vCPUs (AMD EPYC).", "Our DFT code, r²SCAN single point with band energies, 5 runs (10 atoms): from 9 s (108 k-points, bands at 10 k-points) to 18 s (108 k-points, bands at 55 k-points) on 4 vCPUs (AMD EPYC), summing to 65 s.", "Our DFT code, HSE06 single point with band energies (10 atoms, 81 k-points, bands at 13 k-points): 4.7 min on 16 vCPUs (AMD EPYC).", "Our DFT code, r²SCAN DFPT Γ-point phonons, permittivity and Born charges with their ground state (10 atoms, 108 k-points, 450-point k-mesh for the density and further k-points of its own for the field's response): 3.0 min on 16 vCPUs (AMD EPYC).", "pydefect, finite-size charge corrections, 7 runs: 2 to 3 s each on 4 vCPUs (Intel Xeon), summing to 20 s.", "Its runs, timed or not, include those on the perfect crystal, and any on an element, but not those behind its hull of competing phases."]}}